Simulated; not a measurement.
{"material": "amorphous Si₀.₆Ti₀.₄O₁.₂₂N₀.₅₂ on GaN", "family": "amorphous insulators on GaN and silicon carbide", "design": {"channel": "GaN", "host": "Si", "guest": "Ti", "share": 0.4, "nitrogen": 0.3}, "what": "one cell of amorphous Si₀.₆Ti₀.₄O₁.₂₂N₀.₅₂", "formula": "Ti17N22O51Si25", "method": "Quenched from the melt with the learned potential PET-MAD, which also gave the vibrations, and relaxed with its cell in r²SCAN (our DFT code). The gap with vibrations is from one snapshot, so its difference from the gap at rest is noisy. A gap is at Γ. It passes over one filled level for every 20 anions, and up to as many empty ones that are spread over fewer than ten atoms. The optical permittivity is from r²SCAN in VASP.", "check_against_measurements": {"summary": "Barriers for holes were compared with 18 photoemission values from three groups, mostly of simple oxides on GaN. A change of insulator within one group's values was 0.63 eV off, against 1.03 eV for predicting no change, but among the metal oxides alone it was hardly better than predicting no change. Barriers for electrons failed the same check (1.6 eV off, no better than no change), and oxynitrides, the interface's own dipole and the other properties are unchecked.", "properties": {"barrier for holes": {"bar": "missed, with an error in a change of 0.63 eV, where 0.5 was allowed and predicting no change gives 1.03", "least_change_taken_as_resolved": "0.65 eV"}}, "failed": {"barrier for electrons": "an error in a change of 1.63 eV, against a bar of 0.50 and 1.60 for predicting no change"}}, "known_limit": "Against 12 measured cases on GaN and SiC, ten of this method's conduction edges were within about 0.8 eV, as often high as low. MgO's was about 3 eV too low, and that of an oxide of Al and Ti 1.5 eV too high. So a change in the barrier for electrons between insulators was no better than predicting none.", "caveats": ["By our own rule, a cell is partly crystallised if its cations' strongest Bragg peak is over half a perfect crystal's. Glassy ones have 0.15 to 0.4 of it, and some lie between.", "The hybrid's gaps of these glasses can miss those of real films by about 2 eV either way. Silica's is 9.9 eV against a measured 8.9 (Afanas'ev and Stesmans, 2000), and MgO's barriers on GaN are 2.3 eV for holes and 0.1 for electrons, against a measured 1.2 and 2.8 (Supardan and colleagues, 2019)."], "quench_ps": 13.8, "partly_crystallised": false, "density_g_cm3": 2.638, "optical_permittivity_zz": 3.545, "gap_ev": {"r2scan": 2.459, "hse06": 3.47, "dielectric_dependent_pbe0": 4.51, "dielectric_dependent_pbe0_with_vibrations": 4.421}, "cations": {"Si": {"anions_around": 4.0, "median_bond_angstrom": 1.649}, "Ti": {"anions_around": 4.647, "median_bond_angstrom": 1.905}}, "largest_force_left_ev_angstrom": 0.052, "structure_from_learned_potential": {"lattice_angstrom": [[11.88, 0.0, 0.0], [0.0, 11.88, 0.0], [0.0, 0.0, 11.88]], "sites_fractional": [["Ti", 0.3439, 0.3329, 0.9718], ["Si", 0.4824, 0.5624, 0.3926], ["Si", 0.0758, 0.3011, 0.9669], ["Si", 0.8916, 0.5814, 0.0904], ["Si", 0.8379, 0.8837, 0.8078], ["O", 0.5596, 0.4545, 0.4197], ["O", 0.8636, 0.1299, 0.4124], ["N", 0.3336, 0.4425, 0.1154], ["Ti", 0.7275, 0.7797, 0.1338], ["O", 0.3534, 0.6952, 0.8235], ["O", 0.8412, 0.452, 0.132], ["N", 0.308, 0.4994, 0.6957], ["Si", 0.0296, 0.5393, 0.858], ["O", 0.3194, 0.7297, 0.5083], ["O", 0.2879, 0.8461, 0.9687], ["O", 0.0849, 0.4155, 0.8945], ["O", 0.8636, 0.8389, 0.1907], ["O", 0.4184, 0.8536, 0.2437], ["O", 0.3513, 0.5313, 0.4295], ["Si", 0.9948, 0.6478, 0.4831], ["O", 0.918, 0.1498, 0.6986], ["Ti", 0.804, 0.6465, 0.8925], ["Si", 0.9831, 0.0703, 0.4381], ["Si", 0.5001, 0.1105, 0.0508], ["O", 0.8353, 0.2287, 0.2148], ["O", 0.3125, 0.2869, 0.826], ["Ti", 0.344, 0.3606, 0.6795], ["N", 0.8089, 0.8354, 0.6789], ["O", 0.9406, 0.5278, 0.5274], ["Si", 0.3523, 0.1789, 0.3701], ["O", 0.1637, 0.9743, 0.1451], ["Ti", 0.797, 0.2589, 0.3801], ["Si", 0.8432, 0.5356, 0.6217], ["O", 0.6501, 0.3101, 0.2851], ["O", 0.6626, 0.2325, 0.7805], ["N", 0.6752, 0.2686, 0.4928], ["N", 0.5367, 0.6771, 0.454], ["Ti", 0.6872, 0.2254, 0.1562], ["N", 0.9705, 0.6317, 0.1982], ["Ti", 0.6869, 0.4617, 0.0256], ["O", 0.8855, 0.3231, 0.8397], ["Si", 0.9148, 0.191, 0.8285], ["N", 0.6467, 0.8789, 0.0611], ["Si", 0.4103, 0.5382, 0.0341], ["Ti", 0.4036, 0.7074, 0.203], ["N", 0.7269, 0.479, 0.8869], ["O", 0.9029, 0.3647, 0.3593], ["O", 0.715, 0.9351, 0.8436], ["N", 0.4117, 0.6798, 0.0437], ["Ti", 0.6466, 0.3107, 0.6462], ["Si", 0.3745, 0.934, 0.3445], ["O", 0.578, 0.1212, 0.1635], ["O", 0.532, 0.4803, 0.0236], ["N", 0.2657, 0.6649, 0.2713], ["O", 0.1029, 0.4377, 0.2263], ["O", 0.2457, 0.0688, 0.8985], ["Si", 0.992, 0.0327, 0.6747], ["Ti", 0.2282, 0.3555, 0.1807], ["O", 0.3971, 0.0259, 0.0725], ["O", 0.2031, 0.284, 0.0304], ["N", 0.053, 0.1933, 0.8755], ["O", 0.2371, 0.9248, 0.3518], ["O", 0.7512, 0.6266, 0.5742], ["N", 0.1341, 0.0727, 0.6732], ["N", 0.121, 0.6117, 0.4208], ["Ti", 0.6736, 0.7543, 0.6515], ["O", 0.8688, 0.7885, 0.8992], ["O", 0.4995, 0.8558, 0.8948], ["Si", 0.1281, 0.9321, 0.27], ["Si", 0.613, 0.93, 0.9364], ["Si", 0.2644, 0.6401, 0.4205], ["N", 0.7665, 0.4181, 0.6596], ["O", 0.2858, 0.1422, 0.4841], ["N", 0.9544, 0.5825, 0.9668], ["O", 0.4815, 0.5856, 0.2558], ["O", 0.1466, 0.6044, 0.8243], ["O", 0.3405, 0.5004, 0.9155], ["Si", 0.8177, 0.4289, 0.7929], ["Ti", 0.8767, 0.8384, 0.539], ["Si", 0.9398, 0.7575, 0.2656], ["Ti", 0.2616, 0.982, 0.0235], ["O", 0.5183, 0.7957, 0.639], ["N", 0.8964, 0.7197, 0.3981], ["O", 0.438, 0.8987, 0.4586], ["O", 0.4564, 0.2599, 0.4015], ["O", 0.4981, 0.3456, 0.6465], ["N", 0.9608, 0.9801, 0.5457], ["N", 0.5856, 0.0773, 0.9409], ["O", 0.0022, 0.2959, 0.0792], ["O", 0.9978, 0.7369, 0.5844], ["O", 0.4002, 0.0651, 0.3156], ["N", 0.7576, 0.6304, 0.0538], ["Si", 0.5765, 0.3214, 0.4044], ["Si", 0.2818, 0.5798, 0.8074], ["Si", 0.175, 0.1606, 0.5628], ["Ti", 0.7064, 0.7073, 0.4164], ["N", 0.9108, 0.5413, 0.7604], ["O", 0.0699, 0.1712, 0.4772], ["O", 0.2736, 0.2497, 0.283], ["O", 0.0702, 0.8076, 0.2704], ["N", 0.6826, 0.2832, 0.0156], ["N", 0.7182, 0.8338, 0.4916], ["O", 0.953, 0.9615, 0.7871], ["Si", 0.4546, 0.7752, 0.5203], ["Si", 0.3969, 0.772, 0.9287], ["O", 0.0352, 0.0164, 0.3242], ["O", 0.8158, 0.1327, 0.9038], ["Si", 0.6841, 0.1806, 0.9061], ["Ti", 0.9347, 0.355, 0.206], ["Ti", 0.1885, 0.1632, 0.795], ["Ti", 0.1185, 0.5999, 0.2606], ["O", 0.2117, 0.2668, 0.642], ["O", 0.4398, 0.2337, 0.0256], ["O", 0.6914, 0.6844, 0.7899], ["O", 0.6733, 0.7293, 0.2676]]}, "structure_after_r2scan": {"lattice_angstrom": [[11.25, -0.399, -0.095], [-0.399, 12.153, 0.278], [-0.095, 0.278, 12.175]], "sites_fractional": [["Ti", 0.371, 0.3634, 0.9863], ["Si", 0.4782, 0.5498, 0.3861], ["Si", 0.0828, 0.3046, 0.97], ["Si", 0.9107, 0.5856, 0.0813], ["Si", 0.8266, 0.8887, 0.7992], ["O", 0.5755, 0.4639, 0.4247], ["O", 0.8505, 0.1232, 0.4144], ["N", 0.3249, 0.4378, 0.1299], ["Ti", 0.7241, 0.7721, 0.1157], ["O", 0.3635, 0.6854, 0.8581], ["O", 0.8628, 0.4537, 0.1235], ["N", 0.336, 0.5161, 0.6971], ["Si", 0.0306, 0.5412, 0.8523], ["O", 0.3089, 0.7159, 0.5078], ["O", 0.2815, 0.8184, 0.0057], ["O", 0.0724, 0.4228, 0.9079], ["O", 0.8679, 0.8174, 0.177], ["O", 0.4315, 0.8759, 0.2487], ["O", 0.3449, 0.5182, 0.4327], ["Si", 0.979, 0.632, 0.4555], ["O", 0.9086, 0.1561, 0.7008], ["Ti", 0.8067, 0.6448, 0.8929], ["Si", 0.9813, 0.0786, 0.4417], ["Si", 0.4898, 0.1115, 0.0495], ["O", 0.8378, 0.2288, 0.2214], ["O", 0.3102, 0.2771, 0.8165], ["Ti", 0.3405, 0.3738, 0.6834], ["N", 0.7949, 0.8355, 0.6748], ["O", 0.9316, 0.5232, 0.531], ["Si", 0.3474, 0.1834, 0.372], ["O", 0.142, 0.965, 0.1512], ["Ti", 0.7965, 0.255, 0.3844], ["Si", 0.8343, 0.5385, 0.6222], ["O", 0.6508, 0.3151, 0.2868], ["O", 0.6483, 0.242, 0.7895], ["N", 0.6737, 0.2716, 0.4927], ["N", 0.5186, 0.684, 0.413], ["Ti", 0.6826, 0.2279, 0.1628], ["N", 0.0079, 0.642, 0.175], ["Ti", 0.6948, 0.4533, 0.0293], ["O", 0.8785, 0.3272, 0.8241], ["Si", 0.9116, 0.2001, 0.825], ["N", 0.6691, 0.8859, 0.0503], ["Si", 0.4412, 0.5386, 0.1216], ["Ti", 0.457, 0.7328, 0.2339], ["N", 0.7208, 0.4739, 0.8915], ["O", 0.9084, 0.3657, 0.3577], ["O", 0.7043, 0.9425, 0.833], ["N", 0.4418, 0.676, 0.0798], ["Ti", 0.6365, 0.3019, 0.6446], ["Si", 0.3845, 0.9472, 0.348], ["O", 0.5774, 0.1138, 0.1603], ["O", 0.5266, 0.4648, 0.0485], ["N", 0.2926, 0.6651, 0.279], ["O", 0.1067, 0.4272, 0.2361], ["O", 0.22, 0.0369, 0.9082], ["Si", 0.9919, 0.0515, 0.6772], ["Ti", 0.2106, 0.3321, 0.1721], ["O", 0.3798, 0.0251, 0.0793], ["O", 0.2202, 0.2864, 0.0185], ["N", 0.051, 0.2033, 0.8824], ["O", 0.2411, 0.937, 0.3505], ["O", 0.7458, 0.633, 0.5716], ["N", 0.1379, 0.1117, 0.6801], ["N", 0.1128, 0.5994, 0.4004], ["Ti", 0.6677, 0.7276, 0.6628], ["O", 0.8558, 0.7919, 0.8897], ["O", 0.4895, 0.8581, 0.915], ["Si", 0.1178, 0.9395, 0.2813], ["Si", 0.6108, 0.9391, 0.9354], ["Si", 0.2631, 0.6284, 0.4183], ["N", 0.7433, 0.4268, 0.6628], ["O", 0.2827, 0.1496, 0.4877], ["N", 0.9627, 0.5964, 0.9545], ["O", 0.4907, 0.5513, 0.2492], ["O", 0.1532, 0.5988, 0.806], ["O", 0.3271, 0.4812, 0.9087], ["Si", 0.803, 0.4296, 0.7913], ["Ti", 0.8825, 0.8468, 0.5446], ["Si", 0.9467, 0.7393, 0.2534], ["Ti", 0.2435, 0.9562, 0.0346], ["O", 0.5177, 0.7642, 0.6199], ["N", 0.873, 0.6624, 0.3557], ["O", 0.443, 0.8933, 0.4584], ["O", 0.4439, 0.2857, 0.3891], ["O", 0.4902, 0.3408, 0.6316], ["N", 0.9667, 0.9919, 0.5545], ["N", 0.5769, 0.0774, 0.9441], ["O", 0.0316, 0.2952, 0.0962], ["O", 0.9895, 0.7358, 0.5361], ["O", 0.4186, 0.079, 0.3372], ["N", 0.7649, 0.6228, 0.0515], ["Si", 0.5789, 0.3329, 0.4035], ["Si", 0.2959, 0.5748, 0.8103], ["Si", 0.1764, 0.1931, 0.5617], ["Ti", 0.7127, 0.7158, 0.3879], ["N", 0.9039, 0.5452, 0.7584], ["O", 0.0618, 0.1883, 0.478], ["O", 0.2579, 0.228, 0.2742], ["O", 0.0545, 0.8176, 0.3036], ["N", 0.6902, 0.282, 0.0208], ["N", 0.7569, 0.8405, 0.4443], ["O", 0.9504, 0.9681, 0.7817], ["Si", 0.4486, 0.7656, 0.5037], ["Si", 0.3981, 0.758, 0.9635], ["O", 0.0355, 0.0284, 0.3336], ["O", 0.8109, 0.1387, 0.9044], ["Si", 0.6785, 0.1867, 0.911], ["Ti", 0.944, 0.3563, 0.2117], ["Ti", 0.1967, 0.1577, 0.8206], ["Ti", 0.1437, 0.5855, 0.2486], ["O", 0.2154, 0.3159, 0.5973], ["O", 0.445, 0.2349, 0.0244], ["O", 0.6739, 0.6673, 0.7953], ["O", 0.6361, 0.7405, 0.2447]]}, "run_times": ["r²SCAN and HSE06 on the channel's crystal in our DFT code (4 atoms): 11 s on 16 vCPUs (Intel Xeon).", "melt, quench and vibrations of the glass with PET-MAD, 6 runs (115 atoms): 2,251 to 2,947 s each on 4 vCPUs (AMD EPYC).", "r²SCAN relaxation of the glass in our DFT code, 6 runs (115 atoms): 205 to 795 s each on 16 vCPUs (AMD EPYC, Intel Xeon).", "levels of the glass in our DFT code, once with HSE06 and twice with dielectric-dependent PBE0, 6 runs (115 atoms): 289 to 1,061 s each on 16 vCPUs (AMD EPYC, Intel Xeon).", "melt and quench of the insulator on the channel with PET-MAD, 10 runs (299 atoms): 1,010 to 1,672 s each on 16 vCPUs (AMD EPYC, Intel Xeon).", "r²SCAN relaxation of the stack in our DFT code, 10 runs (389 atoms): 369 to 965 s each on 16 vCPUs (AMD EPYC, Intel Xeon)."]}